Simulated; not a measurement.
{"formula": "Sc4Cu3Ga16", "space_group": "P4/mmm", "property": "optical response and colour of a metal", "method": {"name": "r²SCAN", "program": "dft", "known_error": "In our tests on 21 metals, its reflectance near 633 nm missed the measured one by 4 percentage points in the median, but by 19 to 28 in copper, TiN and AuAl₂, and in an earlier test by 38 in VN."}, "notes": ["The spectrum is that of independent particles, without local fields or spin–orbit coupling. The free electrons' damping isn't calculated, but taken as 0.1 eV. The transitions between bands are smeared by 0.1 eV, and their lifetimes, which would smooth peaks and dips, are left out.", "A reflectance is a flat surface's at normal incidence, and the colour is that of its mirror reflection in daylight. They and ε are means over polarisations. The film is free-standing and has that mean ε, and the sunlight is AM1.5G. The sphere is far smaller than the wavelength, and a value for a range is a mean over photon energy.", "The lowest plasmon is taken as the first energy at which ε₁ rises through zero with an ε₂ under 2, or under 5 if that zero is sharp. The strongest peak of energy loss can lie far higher. Over 8 eV ε₁ often grazes zero, so the plasmon can be many eV wide, and another zero could have counted. Its energy hasn't been tested against measurement."], "structure": {"cell": {"a": 6.016, "c": 10.588}, "sites": [["Sc", "4i", 0, 0.5, 0.1886], ["Cu", "1a", 0, 0, 0], ["Cu", "2e", 0, 0.5, 0.5], ["Ga", "2g", 0, 0, 0.2298], ["Ga", "2h", 0.5, 0.5, 0.1993], ["Ga", "4j", 0.2841, 0.2841, 0], ["Ga", "8r", 0.2574, 0.2574, 0.3751]], "relaxed_in": "r²SCAN", "starting_structure": "a calculated one from the Alexandria database"}, "values": {"unscreened_plasma_energy_of_free_electrons_eV": 4.18, "least_unscreened_plasma_energy_over_polarisations_eV": 3.45, "polarisation_of_plasmon_and_onset": "across c", "lowest_plasmon_eV": 14.47, "interband_onset_eV": null, "reflectance_percent": {"450 nm": 66, "550 nm": 67, "633 nm": 66, "650 nm": 66}, "permittivity_at_633_nm": {"ε1": -7.3, "ε2": 34}, "interband_ε2": {"0.5 eV": 108, "0.75 eV": 67, "1 eV": 53, "1.25 eV": 43, "1.5 eV": 37, "2 eV": 33, "3 eV": 17, "5 eV": 8.3}, "plasmonic_quality_−ε1/ε2_at_633_nm": 0.22, "colour_CIELAB": {"L*": 85, "a*": -1, "b*": 0, "C*": 1}, "sunlight_absorbed_by_an_opaque_piece_percent": 31, "daylight_through_a_10_nm_film_percent": 13, "width_of_hyperbolic_range_eV": 0.0, "absorption_of_a_small_sphere_in_water_um2_per_um3": {"400 to 700 nm": 9.9, "700 to 1350 nm": 3.4}, "mean_interband_ε2_from_800_to_2500_nm": 56}, "ground_state": {"method": "r²SCAN", "program": "dft", "energy_above_hull_meV_per_atom": 47, "magnetic_order": "none"}, "notes_on_the_results": {"notes": ["The free electrons' plasma energy is 4.18 eV (4.5 across c and 3.5 along c). The plasmon is given for light polarised across c, where the crystal conducts best. With the transitions between bands, the lowest plasmon lies at 14.47 eV, where that polarisation's ε₁ rises through zero and ε₂, with the free electrons' part, is 0.23.", "For light polarised across c, the ε₂ of the transitions between bands is already over 1 at 0.3 eV, the lowest energy that is looked at, so no onset is given. A clear window, in which it stays under 1 just above the plasmon, is looked for only where the plasmon lies under 5 eV.", "At 633 nm, depending on the polarisation, it reflects 67% across c and 63% along c, a contrast of 5 points by the unrounded values.", "The absorption of a small sphere of it in water has no strong, clear peak between 0.5 and 5 eV, but rises to 53 μm² per μm³ by 5 eV. The sphere's plasmon needs ε₁ near −3.5 and a small ε₂."]}, "run_times": {"this_property": ["r²SCAN single point with independent-particle optics (23 atoms, 150 k-points, 75-point k-mesh for the optics, 291 bands, k·p interpolation between the k-points): 5.5 min on 4 vCPUs (Intel Xeon)."]}}